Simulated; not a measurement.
{"formula": "Sr3Ni4Sn4", "space_group": "I-43m", "property": "optical response and colour of a metal", "method": {"name": "r²SCAN", "program": "dft", "known_error": "In our tests on 21 metals, its reflectance near 633 nm missed the measured one by 4 percentage points in the median, but by 19 to 28 in copper, TiN and AuAl₂, and in an earlier test by 38 in VN."}, "notes": ["The spectrum is that of independent particles, without local fields or spin–orbit coupling. The free electrons' damping isn't calculated, but taken as 0.1 eV. The transitions between bands are smeared by 0.1 eV, and their lifetimes, which would smooth peaks and dips, are left out.", "A reflectance is a flat surface's at normal incidence, and the colour is that of its mirror reflection in daylight. They and ε are means over polarisations. The film is free-standing and has that mean ε, and the sunlight is AM1.5G. The sphere is far smaller than the wavelength, and a value for a range is a mean over photon energy.", "These are the figures of the magnetic order that is given, and can change much with that order. The plasma energy and colour can be far off if the moments are false.", "The lowest plasmon is taken as the first energy at which ε₁ rises through zero with an ε₂ under 2, or under 5 if that zero is sharp. The strongest peak of energy loss can lie far higher. Over 8 eV ε₁ often grazes zero, so the plasmon can be many eV wide, and another zero could have counted. Its energy hasn't been tested against measurement.", "The remaining notes are on the crystal's structure and ground state.", "r²SCAN can give a metal moments that are too large, or that the real one lacks, and can choose the wrong order."], "structure": {"cell": {"a": 7.899}, "sites": [["Sr", "6b", 0, 0.5, 0.5], ["Ni", "8c", 0.1182, 0.1182, 0.1182], ["Sn", "8c", 0.3039, 0.3039, 0.3039]], "relaxed_in": "r²SCAN", "starting_structure": "a calculated one from the Alexandria database"}, "values": {"unscreened_plasma_energy_of_free_electrons_eV": 2.43, "lowest_plasmon_eV": 12.66, "interband_onset_eV": null, "reflectance_percent": {"450 nm": 46, "550 nm": 49, "633 nm": 53, "650 nm": 53}, "permittivity_at_633_nm": {"ε1": -2.1, "ε2": 16}, "interband_ε2": {"0.5 eV": 35, "0.75 eV": 44, "1 eV": 34, "1.25 eV": 36, "1.5 eV": 23, "2 eV": 16, "3 eV": 11, "5 eV": 6.3}, "plasmonic_quality_−ε1/ε2_at_633_nm": 0.13, "colour_CIELAB": {"L*": 76, "a*": 1, "b*": 4, "C*": 4}, "sunlight_absorbed_by_an_opaque_piece_percent": 45, "daylight_through_a_10_nm_film_percent": 31, "absorption_of_a_small_sphere_in_water_um2_per_um3": {"400 to 700 nm": 19, "700 to 1350 nm": 5.2}, "mean_interband_ε2_from_800_to_2500_nm": 35}, "ground_state": {"method": "r²SCAN", "program": "dft", "energy_above_hull_meV_per_atom": 50, "magnetic_order": "ferromagnetic"}, "notes_on_the_results": {"notes": ["The mean ε₁ first rises through zero at 0.32 eV, but with an ε₂ of 35 that is too damped to count as a plasmon. The lowest zero that is sharp, or has little loss, is the plasmon at 12.66 eV.", "Up to 8 eV, the mean ε₂ of the transitions between bands has a local peak of 44 at 0.8 eV. It is already over 1 at 0.3 eV, the lowest energy that is looked at, so no onset is given. A clear window, in which it stays under 1 just above the plasmon, is looked for only where the plasmon lies under 5 eV.", "The absorption of a small sphere of it in water has no strong, clear peak between 0.5 and 5 eV, but rises to 81 μm² per μm³ by 5 eV. The sphere's plasmon needs ε₁ near −3.5 and a small ε₂."]}, "run_times": {"this_property": ["r²SCAN single point with independent-particle optics (11 atoms, 8×8×8 k-mesh, 186 bands, k·p interpolation between the k-points, spin-polarised): 3.7 min on 4 vCPUs (AMD EPYC)."]}}